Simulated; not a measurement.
{"formula": "Ba3SiO", "space_group": "Pm-3m", "property": "electric field gradients and quadrupole couplings", "method": {"name": "r²SCAN+rVV10", "program": "dft", "known_error": "In our tests on 74 crystals, 83 quadrupole couplings of various elements lay typically 10% from the measured ones, and within 25% four times in five, though small ones can be far off."}, "notes": ["The gradients are for atoms at rest. Vzz is the tensor's principal value of largest size. A coupling is the size of eQVzz/h, for the isotope's tabulated quadrupole moment Q (Stone, IAEA, INDC(NDS)-0833, 2021)."], "caution": "The crystal's structure or ground state is in some doubt; see the notes after the results.", "values": {"sites": {"Ba": {"Vzz_1e21_V_per_m2": -14.3, "asymmetry": 0.0, "Vzz_axis": "along ⟨100⟩ (towards a neighbouring O)", "isotope": "137Ba", "quadrupole_coupling_size_MHz": 81.8, "highest_NQR_line_MHz": 40.9}, "Si": {"Vzz_1e21_V_per_m2": 0.0}, "O": {"Vzz_1e21_V_per_m2": 0.0}}}, "structure": {"cell": {"a": 5.336}, "sites": [["Ba", "3c", 0, 0.5, 0.5], ["Si", "1a", 0, 0, 0], ["O", "1b", 0.5, 0.5, 0.5]], "relaxed_in": "r²SCAN+rVV10", "starting_structure": "a calculated one from the Materials Project"}, "ground_state": {"method": "r²SCAN+rVV10", "program": "dft", "energy_above_hull_meV_per_atom": 35, "magnetic_order": "none"}, "notes_on_the_results": {"notes": ["Among the atoms of Ba, Vzz lies along 3 different directions.", "The remaining notes are on the crystal's structure and ground state.", "The crystal lies 35 meV per atom above another structure of this formula, one from the Materials Project in space group Pnma.", "The ground state's bands, in r²SCAN+rVV10, touch or overlap only slightly, and that functional can close a real gap."]}, "run_times": {"this_property": ["r²SCAN+rVV10 single point with electric field gradients, 2 runs (5 atoms): 8 s (1,372 k-points) and 12 s (2,916 k-points) on 4 vCPUs (AMD EPYC)."]}}